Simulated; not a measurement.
{"formula": "C30H28N6NiO4S2", "space_group": "P-1", "property": "spin–orbit splittings at the band edges", "method": {"name": "r²SCAN with spin–orbit coupling", "program": "dft", "known_error": "In our tests on 11 semiconductors with no atom heavier than tellurium, r²SCAN's split-off energies were typically 5% under the measured ones (in Carrier and Wei, arXiv:cond-mat/0403409), while its gaps are usually too narrow, and its spin splittings have had only one test against measurement (Sakano et al., arXiv:1205.3005)."}, "notes": ["The bands, and so the gap, were made self-consistent with spin–orbit coupling, with no atom moved.", "The crystal has an inversion, which with time reversal keeps every level twofold, so no band's spins are split.", "Coordinates of k are in the reciprocal axes of the conventional cell."], "caution": "The crystal's structure or ground state is in some doubt; see the notes after the results.", "structure": {"cell": {"a": 6.749, "b": 7.454, "c": 14.082, "alpha": 99.85, "beta": 92.76, "gamma": 103.81}, "sites": [["N", "2i", 0.0435, 0.8466, 0.0907], ["N", "2i", 0.0591, 0.155, 0.8264], ["N", "2i", 0.3506, 0.0811, 0.7639], ["H", "2i", 0.0588, 0.4383, 0.7832], ["H", "2i", 0.0321, 0.12, 0.6487], ["H", "2i", 0.0655, 0.2181, 0.49], ["H", "2i", 0.115, 0.5186, 0.6289], ["H", "2i", 0.2008, 0.0812, 0.2656], ["H", "2i", 0.2349, 0.758, 0.6233], ["H", "2i", 0.2515, 0.7449, 0.016], ["H", "2i", 0.2714, 0.6705, 0.7307], ["H", "2i", 0.2842, 0.7084, 0.4723], ["H", "2i", 0.3186, 0.8146, 0.3168], ["H", "2i", 0.4056, 0.3089, 0.4291], ["H", "2i", 0.4711, 0.0292, 0.7803], ["H", "2i", 0.4701, 0.5909, 0.0579], ["H", "2i", 0.454, 0.6769, 0.8757], ["Ni", "1a", 0, 0, 0], ["C", "2i", 0.0717, 0.5088, 0.1965], ["C", "2i", 0.1181, 0.3632, 0.2348], ["C", "2i", 0.1634, 0.7325, 0.0778], ["C", "2i", 0.1627, 0.663, 0.6693], ["C", "2i", 0.181, 0.1566, 0.6219], ["C", "2i", 0.2015, 0.2135, 0.5329], ["C", "2i", 0.1976, 0.5904, 0.1302], ["C", "2i", 0.2182, 0.0846, 0.8332], ["C", "2i", 0.2882, 0.2946, 0.2075], ["C", "2i", 0.3549, 0.1457, 0.6763], ["C", "2i", 0.3705, 0.5242, 0.1067], ["C", "2i", 0.3922, 0.2628, 0.4979], ["C", "2i", 0.4165, 0.3785, 0.145], ["C", "2i", 0.4351, 0.7479, 0.4473], ["C", "2i", 0.4534, 0.8077, 0.3597], ["O", "2i", 0.0103, 0.2733, 0.2994], ["O", "2i", 0.3275, 0.1478, 0.2438], ["S", "2i", 0.2803, 0.9961, 0.9333]], "relaxed_in": "r²SCAN+rVV10", "starting_structure": "a measured one from the Crystallography Open Database"}, "values": {"r²SCAN_gap_without_the_coupling_eV": 1.62, "r²SCAN_gap_with_the_coupling_eV": 1.62, "valence_top_at": "zone-boundary point k = (0, 0, 0.5)", "conduction_bottom_at": "zone-boundary point k = (0.5, 0, 0)", "valence_spin_splitting_meV": 0, "valence_spin_splitting_coefficient_α_eV_Å": 0, "conduction_spin_splitting_meV": 0, "conduction_spin_splitting_coefficient_α_eV_Å": 0}, "ground_state": {"method": "r²SCAN+rVV10", "program": "dft", "energy_above_hull_meV_per_atom": 245, "magnetic_order": "none"}, "notes_on_the_results": {"notes": ["Without the coupling, neither edge is a threefold level that lies clear of the other bands, so no split-off energy is given.", "The remaining notes are on the crystal's structure and ground state.", "Its volume ends 5% smaller than in the measured structure from which it began. The calculation leaves out thermal and zero-point expansion.", "In our tests on crystals of molecules, so narrow a gap in r²SCAN+rVV10 was typically 40 to 50% narrower than HSE06's."]}, "run_times": {"this_property": ["r²SCAN single point, 2 runs (71 atoms): 9 s (18 k-points) and 48 s (72 k-points) on 16 vCPUs.", "r²SCAN single point with band energies, 2 runs (71 atoms, 18 k-points): 29 s (bands at 21 k-points) and 45 s (bands at 71 k-points) on 16 vCPUs (Intel Xeon).", "r²SCAN+SOC single point with band energies (71 atoms, 18 k-points, with a search for the band edges over many further k-points): 56 s on 16 vCPUs (Intel Xeon).", "Together these used 50 vCPU-minutes."]}}